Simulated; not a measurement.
{"property": "capture of carriers at a defect's level", "host": "zinc-blende GaP", "formula": "GaP", "space_group": "F-43m", "defect": "Tc on a site of Ga", "symbol": "Tc_Ga", "level": "(+1/0)", "series": ["Capture at the levels of Tc_Ga in zinc-blende GaP", "Capture at the (+1/0) level of Tc_Ga in zinc-blende GaP, alone and with a neighbouring defect", "Capture at the (+1/0) level of defects on a site of Ga in zinc-blende GaP", "Capture at the (+1/0) level of Tc on a cation's site, in several hosts"], "method": "Every value is calculated by DFT, and not measured, in our plane-wave PAW DFT code. Each is under its method's name: the screened hybrid HSE06; DD-r²SCAN, which is r²SCAN with a share of 1/ε∞ = 0.107 of unscreened exact exchange; the middle-range hybrid HISS; or plain r²SCAN, whose gap is too narrow. The cell has 216 sites, on r²SCAN's lattice, with one mean-value k-point and smooth cutoffs centred on 330 eV (HSE06 and HISS) and 480 eV (DD-r²SCAN and r²SCAN). Each charge's start came from a search of many sites, shapes and spins in r²SCAN and HSE06. HSE06 relaxed those starts. To find two states that a downhill path joins, one charge's structure is then given the other charge and relaxed. Each method relaxed both states at those spins, and followed each along the line through the minima, with closed shells kept unpolarised. Lower electronic states were searched for at both minima's structures, and not at the other points. The points take a looser SCF tolerance than the default, which moved a test's energy by under 0.2 meV. Where the carrier leaves its orbital on the defect, the difference of the two curves is extended as a straight line. Levels have Kumagai and Oba's correction (Phys. Rev. B 89, 195205), and count from that method's own band edges. The ions beyond the cell are added, as a second vibration that a point charge displaces, to the relaxation energies, Huang–Rhys factors, light, barriers and cross-sections. Cross-sections follow Alkauskas, Yan and Van de Walle (Phys. Rev. B 90, 075202), on each method's anharmonic curves. All take HSE06's electron–phonon coupling with the bands within 26 meV of the edge, uncorrected for the cell's charge, and a point charge's Sommerfeld factor at HSE06's harmonic mean mass. That analysis is by our own code. There is no spin–orbit coupling, dispersion term, vibrational entropy or narrowing of the gap by vibrations.", "lab_check": {"result": "This kind missed most of the marks that were set before it was compared with measurements. Only its levels passed. The figures are HSE06's, mostly for Si, Ge and GaN, and no gate oxide or silicon nitride was checked.", "levels": "Passed in HSE06 and DD-r²SCAN, and missed in the other two. 55 of 57 were found, and missed by 0.13 eV on average (10% of the gap), and by up to 0.67. DD-r²SCAN's missed by 0.13, HISS's by 0.18 and r²SCAN's by 0.28. Differences within a host missed by 0.14 eV, which is 90% of their mean size, though those over 0.2 eV had the right sign in 93% of pairs. The only three in oxides (Ga₂O₃ and ZnO) were all about 0.4 eV too shallow (34 to 71% of their depth). HSE06's gaps of GaN and AlN are 8% too narrow, and the other hybrids' 5 to 16% too wide. Oxides' gaps may be further off.", "relaxation_energies": "Missed. 20 were too large by 0.17 eV on average (53% of the measured mean), as an offset and not a factor, and the other hybrids' were larger still. In GaN about 0.07 eV of that comes from how the measured ones are defined. Changes within a host were good to 28%, and those over 0.1 eV had the right sign in 96% of pairs. Ten phonon energies were 37% too low, largely as they leave out the ions beyond the cell.", "light": "Missed. All 16 energies were too low, by 0.45 eV on average (17%; DD-r²SCAN's missed by 12% and HISS's by 11%) and by up to 1.3 in ZnO, though changes over 0.2 eV within a host all had the right sign. Ten widths in GaN were within 11% on average, but their order was unreliable.", "cross_sections": "Missed badly. 30 of 44 got a value. The 16 that release under three times their relaxation energy were off by a median factor of 10, and by up to 10⁵. The other 14 were off by a median factor of about 6,000, and by up to 10¹⁰ or more, nearly all too low, as were all 7 at attractive centres.", "barriers": "Missed. The cross-sections' own had a value for only 11, which missed by 0.02 eV on average, or as much as their size. Of the 16 classical barriers on the curves, 8 were under 0.1 eV, and the rest were 0.12 to 2.3 eV. So a high barrier or a small cross-section here doesn't show that the real capture is slow."}, "known_error": "A random sample, of 69 levels of 25 defects, was repeated in HSE06 in a cell about twice as large, at one k-point. In gaps over 2 eV the levels moved by 0.3% of the gap on average, the relaxation energies by 1.5% of their mean and the barriers by 5% of theirs. In narrower gaps those were 1.3%, 7% and 27%, the last mostly in a few cases. Cross-sections typically moved under twofold, but at worst by over 10⁵ (in Ge). By the later, fuller set of those repeats, about one in nine distances between the minima, and one in seven Huang–Rhys factors, moved by 10% or more. Searching 26 crossings in all coordinates changed their barriers by about 20% of their mean, and lowered 5 by over 0.1 eV. In a small cell, VASP's HSE06 repeated 172 sums of the two relaxation energies to 0.3% of their mean in the wider gaps, and to 0.5% in the narrower. In one more it ended in another electronic state, and was 55% higher. A barrier that rests on an extended curve is rough. Searching 47 defects again, with three times the random moves, found a state that was over 0.1 eV lower at 5 of their 154 stable charges (3%), all in oxides.", "definitions": "Q is the mass-weighted distance along the straight line from the higher charge's minimum (x = 0) to the lower's (x = 1). A charge's relaxation energy is its energy at the other's structure above its own minimum. Its phonon energy is from the cell's curvature along Q about that minimum, and its Huang–Rhys factor counts the phonons in its relaxation. A barrier on the curves is the least classical energy at which the two states meet, with the carrier at its band's edge. Tunnelling or a crossing off the line can make a real activation energy far lower, and a repulsive centre's field adds to it. Marcus's is (released − λ)²/4λ, for the mean relaxation energy λ, where the two are within twofold. A capture is inverted if it releases more than the final charge's relaxation energy. Light's energies are vertical ones, between the level and that band's edge. They're given where they lie in the gap and both charges keep the carrier on the defect, and don't show that it glows. A width is at half height, for a Gaussian. It takes one vibration along the line for all those in the cell, and so is narrower than they would give wherever soft and stiff ones both take part. A cross-section is for direct capture by many phonons alone, into one final structure, and is the coefficient over √(3kT/m), with the density-of-states mass. It leaves out capture through excited or hydrogen-like states, other vibrations, Auger capture and light, so a real one can be far larger. The carrier is taken to be in its band, though many oxides trap holes by themselves. A host's atom between the sites, with an empty site beside it, has sometimes just swung aside by about 1 Å, with its bonds whole. A small v is a vacancy.", "notes_with_values_in_HSE06_unless_they_name_another_method": ["Some of these results are doubtful; see the notes after them."], "band_gap_eV": {"HSE06": 2.26, "DD-r²SCAN": 2.35, "HISS": 2.54, "r²SCAN": 1.85}, "level_above_valence_band_eV": {"HSE06": 0.24, "DD-r²SCAN": 0.3, "HISS": 0.35, "r²SCAN": 0.07}, "distance_between_the_minima_u½Å": {"HSE06": 1.0, "DD-r²SCAN": 0.98, "HISS": 1.03, "r²SCAN": 0.92}, "longest_move_of_an_atom_Å": {"HSE06": 0.03, "DD-r²SCAN": 0.03, "HISS": 0.03, "r²SCAN": 0.03}, "part_of_each_relaxation_energy_from_ions_beyond_the_cell_eV": 0.02, "states": [{"charge": 1, "net_spin_μB": 1, "structure_in_HSE06": "One Tc lies on a 4-fold site of Ga, with 4 P at 2.30 Å.", "relaxation_energy_eV": {"HSE06": 0.09, "DD-r²SCAN": 0.09, "HISS": 0.1, "r²SCAN": 0.08}, "phonon_energy_meV": {"HSE06": 24, "DD-r²SCAN": 24, "HISS": 24, "r²SCAN": 23}, "Huang_Rhys_factor": {"HSE06": 3.4, "DD-r²SCAN": 3.3, "HISS": 3.7, "r²SCAN": 2.9}}, {"charge": 0, "net_spin_μB": 0, "structure_in_HSE06": "One Tc lies on a 4-fold site of Ga, with 4 P at 2.29 to 2.30 Å.", "relaxation_energy_eV": {"HSE06": 0.1, "DD-r²SCAN": 0.09, "HISS": 0.1, "r²SCAN": 0.08}, "phonon_energy_meV": {"HSE06": 25, "DD-r²SCAN": 25, "HISS": 26, "r²SCAN": 24}, "Huang_Rhys_factor": {"HSE06": 3.4, "DD-r²SCAN": 3.3, "HISS": 3.6, "r²SCAN": 2.9}}], "electron_capture": {"reaction": "Tc_Ga(+1) + e⁻ → Tc_Ga(0)", "centre": "attractive", "energy_released_eV": {"HSE06": 2.02, "DD-r²SCAN": 2.06, "HISS": 2.19, "r²SCAN": 1.78}, "barrier_on_the_curves_eV": {"HSE06": "over 2.5", "DD-r²SCAN": "over 2.5", "HISS": "over 2.5", "r²SCAN": "over 2.5"}, "Marcus's_barrier_eV": {"HSE06": "over 2.5", "DD-r²SCAN": "over 2.5", "HISS": "over 2.5", "r²SCAN": "over 2.5"}, "emitted_light_eV": {"HSE06": 1.93, "DD-r²SCAN": 1.96, "HISS": 2.08, "r²SCAN": 1.69}, "its_width_at_0_K_eV": {"HSE06": 0.13, "DD-r²SCAN": 0.13, "HISS": 0.13, "r²SCAN": 0.12}, "absorbed_light_that_frees_the_carrier_eV": {"HSE06": 2.11, "DD-r²SCAN": 2.15, "HISS": 2.29}, "doubts_on_the_cross_section": "In HSE06 the capture releases over three times its relaxation energy, where one vibration gives far too little, and other routes usually take over. An attractive centre often captures much faster through its hydrogen-like states.", "direct_multiphonon_cross_section_at_300_K_cm²": {"HSE06": "under 1e-24", "DD-r²SCAN": "under 1e-24", "HISS": "under 1e-24", "r²SCAN": "under 1e-24"}, "in_HSE06": {"coupling_eV_per_u½Å": 0.0032, "coupling_taken_at": "Tc_Ga(0)", "Sommerfeld_factor_at_300_K": 7.9}}, "hole_capture": {"reaction": "Tc_Ga(0) + h⁺ → Tc_Ga(+1)", "centre": "neutral", "energy_released_eV": {"HSE06": 0.24, "DD-r²SCAN": 0.3, "HISS": 0.35, "r²SCAN": 0.07}, "barrier_on_the_curves_eV": {"HSE06": 0.06, "DD-r²SCAN": 0.13, "HISS": 0.17, "r²SCAN": 0.0}, "Marcus's_barrier_eV": {"HSE06": 0.06, "DD-r²SCAN": 0.12, "HISS": 0.15, "r²SCAN": 0.0}, "emitted_light_eV": {"HSE06": 0.15, "DD-r²SCAN": 0.21, "HISS": 0.25}, "its_width_at_0_K_eV": {"DD-r²SCAN": 0.12, "HISS": 0.13}, "absorbed_light_that_frees_the_carrier_eV": {"HSE06": 0.33, "DD-r²SCAN": 0.39, "HISS": 0.46, "r²SCAN": 0.15}, "doubts_on_the_cross_section": "The coupling along the line is very weak, as it is where symmetry forbids it, so other vibrations, or a band just past the edge, may carry the capture.", "direct_multiphonon_cross_section_at_300_K_cm²": {"HSE06": 2.5e-18, "DD-r²SCAN": 5.8e-19, "HISS": 2.4e-19, "r²SCAN": 6e-18}, "its_range_among_the_hybrids_in_decades": 1.0, "in_HSE06": {"coupling_eV_per_u½Å": 0.0006, "coupling_taken_at": "Tc_Ga(+1)", "Sommerfeld_factor_at_300_K": 1.0, "coefficient_at_300_K_cm³_per_s": 3.6e-11, "cross_section_cm²": {"150 K": 1.9e-18, "450 K": 3e-18}, "its_activation_energy_near_300_K_eV": 0.01}}, "agreement_between_methods": {"the_level_lies": {"in the gap's lower half": "HSE06, DD-r²SCAN, HISS and r²SCAN"}, "the_lower_barrier_on_the_curves_is": {"the hole's": "HSE06, DD-r²SCAN, HISS and r²SCAN"}, "the_electron's_capture_is": {"inverted": "HSE06, DD-r²SCAN, HISS and r²SCAN"}, "the_hole's_capture_is": {"inverted": "HSE06, DD-r²SCAN and HISS", "not inverted": "r²SCAN"}, "range_of_λ_among_the_hybrids_as_percent_of_its_mean": 12}, "atoms_in_HSE06": {"orbital_that_takes_the_carrier": "By Löwdin's projections at x = 0.5 and one k-point, which can make like atoms differ, it has 66% on Tc1 (mostly d), and 3% on the half of the atoms that is furthest from the defect.", "bonds_and_near_distances_that_change_most_Å_from_+1_to_0": ["Ga4–P1 2.422 → 2.379", "Ga1–P3 2.421 → 2.379", "Ga3–P4 2.418 → 2.380", "Ga2–P2 2.418 → 2.380", "Ga5–P1 2.401 → 2.379", "Ga6–P1 2.401 → 2.380"], "columns": "atom | place at x = 0, in Å from the defect's middle | move to x = 1, in Å | moments at x = 0 and 1, in μB | Bader charges likewise", "nearest_atoms": ["Tc1 | 0.00 0.00 0.00 | 0.00 0.00 0.00 | 0.73 0.00 | 0.57 0.50", "P1 | -1.32 1.34 -1.32 | -0.01 -0.01 -0.01 | 0.01 0.00 | -0.80 -0.82", "P2 | -1.33 -1.33 1.32 | 0.00 0.01 0.00 | 0.01 0.00 | -0.80 -0.81", "P3 | 1.32 1.35 1.32 | 0.00 -0.02 0.00 | 0.01 0.00 | -0.80 -0.81", "P4 | 1.32 -1.33 -1.33 | 0.00 0.01 0.00 | 0.01 0.00 | -0.80 -0.81", "Ga1 | 2.73 -0.03 2.73 | -0.01 0.03 -0.01 | 0.02 0.00 | 0.96 0.95", "Ga2 | -2.74 0.04 2.73 | 0.01 -0.03 -0.01 | 0.02 0.00 | 0.96 0.95", "Ga3 | 2.73 0.04 -2.74 | -0.01 -0.03 0.01 | 0.02 0.00 | 0.96 0.95", "Ga4 | -2.74 -0.03 -2.74 | 0.01 0.03 0.01 | 0.02 0.00 | 0.96 0.95", "Ga5 | -2.74 2.74 0.02 | 0.01 -0.01 -0.02 | 0.01 0.00 | 0.95 0.95", "Ga6 | 0.02 2.74 -2.74 | -0.02 -0.01 0.01 | 0.00 0.00 | 0.95 0.95"]}, "curves_in_HSE06": {"columns": "x | Q in u½Å | the cell's energy in eV above its own minimum, of Tc_Ga(+1) | of Tc_Ga(0). Brackets mark a point that the curve leaves out, as one charge's electrons are changing their state there or before it, and a dash one that wasn't obtained.", "points": ["-6.67 | -6.64 | 2.582 | 3.612", "-4.79 | -4.77 | 1.384 | 2.146", "-3.06 | -3.05 | 0.586 | 1.098", "-1.44 | -1.43 | 0.134 | 0.412", "0.00 | 0.00 | 0.000 | 0.072", "0.25 | 0.25 | 0.004 | 0.040", "0.50 | 0.50 | 0.017 | 0.018", "0.75 | 0.75 | 0.038 | 0.004", "1.00 | 1.00 | 0.069 | 0.000", "2.38 | 2.37 | 0.403 | 0.146", "3.79 | 3.77 | (1.004) | 0.613", "5.16 | 5.14 | – | 1.414", "6.56 | 6.54 | – | 2.616"]}, "repeats": {"HSE06_in_64_sites_at_one_k_point": {"level_above_valence_band_eV": 0.25, "distance_u½Å": 0.9, "relaxation_energies_eV": [0.1, 0.1], "barriers_eV": {"electron": "over 2.5", "hole": 0.07}, "sum_of_that_cell's_own_two_relaxation_energies_at_those_structures_eV": {"HSE06 in our DFT code": 0.122, "HSE06 in VASP 6.6.1, at 600 eV": 0.122, "the RPA on HSE06's orbitals, in our DFT code, for which one k-point is rough, above all in a narrow gap": 0.11}}, "HSE06_in_512_sites_at_one_k_point": {"level_above_valence_band_eV": 0.24, "distance_u½Å": 1.08, "relaxation_energies_eV": [0.09, 0.1], "barriers_eV": {"electron": "over 2.5", "hole": 0.06}, "cross_sections_at_300_K_cm²": {"electron": "under 1e-24", "hole": 5e-20}}, "electron's_barrier_in_HSE06_by_a_search_in_all_coordinates_eV": "over 2.5, by extrapolation"}, "host_crystal": {"primitive_cell_Å": ["2.7260 -2.7260 0.0000", "-2.7260 0.0000 -2.7260", "2.7260 2.7260 0.0000"], "supercell_matrix": [[-3, -6, -3], [-3, 0, 3], [-3, 0, -3]], "nearest_image_Å": 16.4, "means_over_directions_in_r²SCAN": {"optical_permittivity": 9.38, "static_permittivity": 11.4, "mean_longitudinal_optical_phonon_meV": 49}, "masses_of_one_band_and_valley_in_HSE06": {"electron": {"density_of_states": 0.38, "harmonic_mean": 0.3}, "hole": {"density_of_states": 0.66, "harmonic_mean": 0.23}}}, "notes_on_the_results": {"notes_with_values_in_HSE06_unless_they_name_another_method": ["In this host bonds that should be equal can come out slightly unequal. "]}, "run_times": ["HSE06 relaxation and search for lower electronic states in our DFT code, 3 runs (216 atoms): 40 to 93 s each on one H200.", "HSE06 in our DFT code: both charges' relaxations, the points of both curves, and the searches for lower electronic states, 3 runs (64 to 512 atoms): 89 to 2,174 s each on one H200.", "HSE06 relaxation of the perfect supercell, and band edges in the primitive cell, in our DFT code, 3 runs (64 to 512 atoms): 9 to 36 s each on one H200.", "HSE06 electron–phonon couplings with the band edges in our DFT code, 2 runs (216 to 512 atoms): 338 to 1,956 s each on one H200.", "DD-r²SCAN in our DFT code: both charges' relaxations, the points of both curves, and the searches for lower electronic states (216 atoms): 766 s on one H200.", "DD-r²SCAN relaxation of the perfect supercell, and band edges in the primitive cell, in our DFT code (216 atoms): 17 s on one H200.", "HISS in our DFT code: both charges' relaxations, the points of both curves, and the searches for lower electronic states (216 atoms): 644 s on one H200.", "HISS relaxation of the perfect supercell, and band edges in the primitive cell, in our DFT code (216 atoms): 50 s on one H200.", "r²SCAN in our DFT code: both charges' relaxations, the points of both curves, and the searches for lower electronic states (216 atoms): 2,316 s on 32 vCPUs (Intel Xeon).", "r²SCAN relaxation of the perfect supercell, and band edges in the primitive cell, in our DFT code (216 atoms): 124 s on 32 vCPUs (Intel Xeon).", "HSE06 search for the two states' crossing in all coordinates, in our DFT code, 2 runs (216 atoms): 2,238 to 2,786 s each on one H200.", "two points in the RPA on HSE06's orbitals in our DFT code, in the small cell, 2 runs (64 atoms): 154 to 229 s each on one H200."]}